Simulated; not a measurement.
{"formula": "MgAu2Bi", "space_group": "P4/mmm", "property": "optical response and colour of a metal", "method": {"name": "r²SCAN", "program": "dft", "known_error": "In our tests on 21 metals, its reflectance near 633 nm missed the measured one by 4 percentage points in the median, but by 19 to 28 in copper, TiN and AuAl₂, and in an earlier test by 38 in VN."}, "notes": ["The spectrum is that of independent particles, without local fields or spin–orbit coupling. The free electrons' damping isn't calculated, but taken as 0.1 eV. The transitions between bands are smeared by 0.1 eV, and their lifetimes, which would smooth peaks and dips, are left out.", "A reflectance is a flat surface's at normal incidence, and the colour is that of its mirror reflection in daylight. They and ε are means over polarisations. The film is free-standing and has that mean ε, and the sunlight is AM1.5G. The sphere is far smaller than the wavelength, and a value for a range is a mean over photon energy. The dip is the lowest clear local minimum from 390 to 750 nm, and its place is only rough.", "r²SCAN puts the filled d bands of Au too high, so any transitions from them begin too low, in a true metal by some tenths of an eV.", "The lowest plasmon is taken as the first energy at which ε₁ rises through zero with an ε₂ under 2, or under 5 if that zero is sharp. The strongest peak of energy loss can lie far higher. Over 8 eV ε₁ often grazes zero, so the plasmon can be many eV wide, and another zero could have counted. Its energy hasn't been tested against measurement."], "values": {"unscreened_plasma_energy_of_free_electrons_eV": 6.73, "least_unscreened_plasma_energy_over_polarisations_eV": 6.46, "polarisation_of_plasmon_and_onset": "none, as they are those of the mean ε", "lowest_plasmon_eV": 10.62, "interband_onset_eV": null, "reflectance_percent": {"450 nm": 65, "550 nm": 65, "633 nm": 69, "650 nm": 69}, "permittivity_at_633_nm": {"ε1": -13, "ε2": 32}, "dip_in_reflectance": {"wavelength_nm": 520, "reflectance_percent": 64}, "interband_ε2": {"0.5 eV": 22, "0.75 eV": 17, "1 eV": 24, "1.25 eV": 26, "1.5 eV": 39, "2 eV": 30, "3 eV": 15, "5 eV": 4.3}, "plasmonic_quality_−ε1/ε2_at_633_nm": 0.4, "colour_CIELAB": {"L*": 85, "a*": 3, "b*": 1, "C*": 3}, "sunlight_absorbed_by_an_opaque_piece_percent": 32, "daylight_through_a_10_nm_film_percent": 16, "width_of_hyperbolic_range_eV": 0.0, "absorption_of_a_small_sphere_in_water_um2_per_um3": {"400 to 700 nm": 11, "700 to 1350 nm": 4.0}, "mean_interband_ε2_from_800_to_2500_nm": 25}, "structure": {"cell": {"a": 3.45, "c": 7.007}, "sites": [["Mg", "1a", 0, 0, 0], ["Au", "2h", 0.5, 0.5, 0.2028], ["Bi", "1b", 0, 0, 0.5]], "relaxed_in": "r²SCAN", "starting_structure": "a calculated one from the Alexandria database"}, "ground_state": {"method": "r²SCAN", "program": "dft", "energy_above_hull_meV_per_atom": 104, "magnetic_order": "none"}, "notes_on_the_results": {"notes": ["The free electrons' plasma energy is 6.73 eV (6.9 across c and 6.5 along c). The mean ε₁ first rises through zero at 1.26 eV, but with an ε₂ of 28 that is too damped to count as a plasmon. The lowest zero that is sharp, or has little loss, is the plasmon at 10.62 eV.", "Up to 8 eV, the mean ε₂ of the transitions between bands has a local peak of 41 at 1.6 eV. It is already over 1 at 0.3 eV, the lowest energy that is looked at, so no onset is given. A clear window, in which it stays under 1 just above the plasmon, is looked for only where the plasmon lies under 5 eV.", "At 633 nm, depending on the polarisation, it reflects 68% across c and 71% along c, a contrast of 3 points.", "The absorption of a small sphere of it in water has no strong, clear peak between 0.5 and 5 eV, but rises to 124 μm² per μm³ by 5 eV. The sphere's plasmon needs ε₁ near −3.5 and a small ε₂.", "From 1.03 eV to 1.70 eV, ε₁ is negative for one polarisation and positive for another. But to count as hyperbolic it has to be larger in size than ε₂ in both, and no such range is 0.05 eV wide. Within that stretch it comes nearest at 1.19 eV, where ε is −13 + 27i across c and 13 + 27i along c."]}, "run_times": {"this_property": ["r²SCAN single point with independent-particle optics (4 atoms, 726 k-points, 363-point k-mesh for the optics, 59 bands, k·p interpolation between the k-points): 34 s on 4 vCPUs (AMD EPYC)."]}}